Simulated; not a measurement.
{"formula": "AlSnIrO6", "space_group": "P-31c", "property": "effective masses", "method": {"name": "r²SCAN without spin–orbit coupling or phonons, as the bare bands' conductivity masses, averaged over each edge's carriers at 300 K", "program": "The DFT code and BoltzTraP2 26.3.1"}, "notes": ["A carrier's mass is the harmonic mean over directions.", "The distance to the next band is the least at one k-point, among the states within 0.1 eV of the edge.", "The moments are held in their order, which a real crystal may have lost at 300 K. Another order, even of nearly the same energy, can halve or double a heavy mass.", "Values are capped at 50 mₑ. A heavier mass is only rough, and the interpolation's noise can make it far too light.", "Coordinates of k are in the reciprocal axes of the conventional cell.", "The remaining notes are on the crystal's structure and ground state.", "With spin–orbit coupling a gap in r²SCAN is usually too narrow, so it needn't be nearer the real one than the gap without.", "The magnetic orders were compared without spin–orbit coupling, which is strong on Ir, and can change which is lowest.", "r²SCAN can choose the wrong magnetic order, or give one to a crystal that really has none."], "caution": "Some of these results are doubtful; see the notes after them.", "structure": {"cell": {"a": 4.972, "c": 8.804}, "sites": [["Al", "2c", "1/3", "2/3", 0.25], ["Sn", "2b", 0, 0, 0], ["Ir", "2d", "2/3", "1/3", 0.25], ["O", "12i", 0.0107, 0.3532, 0.1328]], "relaxed_in": "r²SCAN", "starting_structure": "a calculated one from the Alexandria database"}, "values": {"electron_mass_mₑ": 4.5, "electron_masses_by_direction_mₑ": {"in the ab plane": 3.2, "along c": 31}, "electron_density_of_states_mass_mₑ": 15, "effective_density_of_conduction_states_at_300_K_per_cm3": 1.5e+21, "conduction_bottom_at": "near k = (0.08, 0.08, 0.03)", "distance_to_the_next_conduction_band_of_its_spin_eV": 0.0, "hole_mass_mₑ": 2.7, "hole_masses_by_direction_mₑ": {"in the ab plane": 1.9, "along c": "over 50"}, "hole_density_of_states_mass_mₑ": 9.1, "effective_density_of_valence_states_at_300_K_per_cm3": 6.9e+20, "valence_top_at": "near k = (0.17, −0.08, 0.42)", "distance_to_the_next_valence_band_of_its_spin_eV": 0.4}, "ground_state": {"method": "r²SCAN", "program": "dft", "energy_above_hull_meV_per_atom": 84, "magnetic_order": "antiferromagnetic"}, "notes_on_the_results": {"notes": ["Spin–orbit coupling, which is left out, takes much of r²SCAN's gap, so the real masses may be far from these, and even several times lighter.", "Holes, whose edge lies at a point near k = (0.17, −0.08, 0.42): 1.86 mₑ in the ab plane and 51 along c, with a harmonic mean of 2.73. Their density-of-states mass, with all bands and valleys, is 9.08 mₑ. At the edge's own wavevector, the next band of its spin lies 0.60 eV lower. Among the states within 0.1 eV of the edge, that vertical distance falls to about 0.40 eV.", "HSE06 puts the conduction bottom at Γ, so the electrons' masses may differ from these.", "HSE06 puts the valence top near k = (0.11, −0.06, 0.11), so the holes' masses may differ from these.", "The gap of these bands, 0.22 eV, is well under HSE06's, 0.99, but HSE06 can overstate the gaps of such compounds, so either may be the nearer.", "The real crystal may be a metal, without these band edges.", "The remaining notes are on the crystal's structure and ground state.", "Without a U, the gap in r²SCAN of a compound with moments on an open d shell can be several times too narrow.", "By the formula's charges, its Ir has four 5d electrons, and in an octahedron spin–orbit coupling usually leaves such an ion with no moment (J = 0). So the real crystal may well have no moments on Ir, and no order of them. In our tests K₂OsBr₆ and Ba₂YIrO₆ kept their moments even with the coupling, though both are really non-magnetic (Warzanowski et al., doi:10.1103/PhysRevB.108.125120, 2023; and Hammerath et al., arXiv:1707.06027, 2017)."], "on_the_method": {"known_error": "We have no test on magnets or on bands as narrow as its electrons', whose masses depend strongly on the functional, and whose real carriers often hop as small polarons."}}, "run_times": {"this_property": ["r²SCAN single point with band energies, 6 runs (18 atoms, 320 k-points, spin-polarised): from 13 s (bands at 2 k-points) to 66 s (bands at 320 k-points) on 16 vCPUs (AMD EPYC), summing to 4.1 min.", "BoltzTraP2, band interpolation and Boltzmann transport (18 atoms, 8 bands, 530 irreducible k-points): 9 s on 4 vCPUs (Intel Xeon).", "Together these used 66 vCPU-minutes."]}}